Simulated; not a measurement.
{"formula": "MnFeRu2", "space_group": "Imm2", "property": "orbital make-up of the electronic states", "method": {"name": "r²SCAN, with Löwdin's projections of the states", "program": "our DFT code", "known_error": "In our tests on 61 crystals, our DFT code and VASP agreed within 0.05 eV on a centre and 1 point on a share nine times in ten, but another choice of orbitals often changes a share by 10 to 60% of itself, and typically moves a centre by 0.1 eV, or by 0.3 for an early metal's d and 0.7 for a metal's p."}, "notes": ["Our DFT code projects the states on free atoms' orbitals, made orthogonal by Löwdin's method, and our own script averages over energy, so counts and shares are approximate.", "A shell's centre is the mean energy of the middle 80% of its filled states, over all its element's atoms, and its marks are the means around their 10% and 90% points. Its count includes its share of the bonds, so a formally empty shell has one too.", "Energies are from the Fermi level, and states are counted down to −12 eV. A shell may have gaps between its marks, so its centre is a mean and needn't be a level. Weight in a distant band can pull a mark far out, and the centre too.", "Densities of states are of both spins, and are converged to about 5%, except beside narrow peaks and in dips. Those at the Fermi level are averaged over about 0.1 eV, so beside a steep edge they take in its tail.", "The rest of the states lies in shells that aren't named, such as most elements' outer s, or in no orbital, as between the atoms. Most metals' empty p shells aren't projected on, so their neighbours' counts and shares take in part of that weight.", "The remaining notes are on the crystal's structure and ground state.", "r²SCAN puts the magnetic metals Cr, Fe and Co too low in energy beside many of their compounds, so one that has been made can seem unstable, most of all where that element is among its competing phases.", "r²SCAN can give a metal moments that are too large, or that the real one lacks, and can choose the wrong order."], "caution": "The crystal's structure or ground state is in some doubt; see the notes after the results.", "structure": {"cell": {"a": 3.54, "b": 3.803, "c": 7.821}, "sites": [["Mn", "2a", 0, 0, 0], ["Fe", "2b", 0, 0.5, 0.2445], ["Ru", "2a", 0, 0, 0.5083], ["Ru", "2b", 0, 0.5, 0.7457]], "relaxed_in": "r²SCAN", "starting_structure": "a calculated one from the Alexandria database"}, "values": {"filled_shells": {"Mn 3d": {"electrons_per_atom": 5.6, "centre_eV": -2.78, "lower_mark_eV": -4.8, "upper_mark_eV": -0.9}, "Fe 3d": {"electrons_per_atom": 6.6, "centre_eV": -3.06, "lower_mark_eV": -5.0, "upper_mark_eV": -0.8}, "Ru 4d": {"electrons_per_atom": 7.4, "centre_eV": -2.86, "lower_mark_eV": -5.1, "upper_mark_eV": -0.7}}, "states_at_the_fermi_level_per_eV_per_atom": 0.81, "mean_states_per_eV_per_atom_in_ranges_from_the_fermi_level": {"−1.5 to 0 eV": 1.13, "−0.3 to 0 eV": 0.87, "0 to 0.3 eV": 0.65, "0 to 1.5 eV": 0.91}, "shares_at_the_fermi_level_percent": {"Ru 4d": 56, "Fe 3d": 19, "Mn 3d": 13, "the rest": 12}, "states_at_the_fermi_level_per_eV_per_atom_of_its_element": {"Mn 3d": 0.43, "Fe 3d": 0.61, "Ru 4d": 0.91}}, "ground_state": {"method": "r²SCAN", "program": "our DFT code", "energy_above_hull_meV_per_atom": 89, "magnetic_order": "antiferromagnetic"}, "notes_on_the_results": {"notes": ["Within 1.5 eV of the Fermi level the density of states, per eV and atom and averaged over about 0.1 eV, is highest (1.45) at −1.10 eV. Within 1.5 eV of the Fermi level it is lowest (0.56) at +0.30 eV.", "The remaining notes are on the crystal's structure and ground state.", "The crystal's relaxation began in space group I-4m2 with 4 atoms in the primitive cell, and didn't keep that symmetry.", "Another structure of this formula, one built by analogy in space group Fm-3m, lies 49 meV per atom below the crystal."]}, "run_times": {"this_property": ["Our DFT code, r²SCAN single point with density of states (8 atoms, 450 k-points, 2,907-point k-mesh for the density of states, spin-polarised): 2.8 min on 16 vCPUs (Intel Xeon)."]}}